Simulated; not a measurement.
{"what": "The passage of one Nb atom through monolayer 1T-PtSe₂ with two Se vacancies, one in each face and as close as they can be.", "series": ["Metals through monolayer 1T-PtSe₂ with two Se vacancies, one in each face and as close as they can be (the metal changes)", "Nb through openings in monolayer 1T-PtSe₂ (the opening changes)", "Nb through sheets with two chalcogen vacancies, one in each face and as close as they can be (the sheet changes)"], "method": "Plane-wave PAW DFT in our DFT code, with a smooth cutoff about 570 eV, Gaussian smearing of 0.01 eV, a dipole correction and a search for lower electronic states at each minimum and top. Structures, and every value that names no other method, are from r²SCAN+rVV10 on Γ alone, at its own lattice constant. The values of HSE06+rVV10, rev-vdW-DF2, RPBE are single points at those structures, and not their own minima or saddles. HSE06's rVV10 has our DFT code's own fitted damping. RPBE has no dispersion. VASP 6.6.1 repeated r²SCAN+rVV10's single points with its own PAW datasets, at 600 eV. Each value under energies includes the change that r²SCAN+rVV10 gave on a Γ-centred 3×3 k-mesh. The periodic cell is neutral, with one guest, and the sheet free-standing, with no substrate, metal film or field. Energies are static, with no zero-point or thermal terms, and with collinear spin and no spin–orbit coupling.", "search": "The learned potential PET-MAD-S 1.6 proposed the structures: it dropped the atom on up to ten spots of each face (or of one, where they're alike) and put it at 16 random places in the sheet, all within 3.4 Å of the defect's middle, and relaxed 14 ways through, of which 3 had their minima relaxed in DFT. The minima and tops given here were then relaxed in r²SCAN+rVV10, with every atom free and the cell fixed, the tops by a climbing elastic band. The atom was also dropped into the widest channel in r²SCAN+rVV10 itself. The path is the lowest over all those hops, which may be joined through copies by symmetry. Hops that looked far lower than the highest weren't climbed. No path was tried on which the atom stays behind in place of one of the sheet's, so a lower route may exist. As the faces are alike, r²SCAN+rVV10 also climbed a band, with no proposal, from one or more of the stops on the lowest path found until then to the same stop turned over, so that the way out could be a copy of the way in. The landings and the path were chosen on the coarser k-mesh. In choosing the deepest minimum, two more within 0.15 eV of the lowest were also compared on the finer one.", "lab_check": "The barriers are unchecked, as we found no measured one for a metal's passage through a known opening. Against related measurements, mostly on supported sheets or bulk crystals, r²SCAN+rVV10 missed two of our marks. Taking a top under the free atom's energy plus 0.3 eV as passable, it gave 4 of 5 reported outcomes (3 of them inferred with DFT's help), but not the only one that was blocked, Au at bilayer silica. For K on graphene it gave a binding 46% (0.46 eV) stronger, and a height just over 7% lower, than those on graphite, against marks of 25% and 7%. It met our marks on 6 bond lengths in graphene's holes (1.2% off on average; 4 are EXAFS fits of N-doped carbon powders) and on adatoms' sites and magnetism (5 of 6 right, but not Co's site).", "known_errors": "The search can miss a lower path or minimum. A second one, with other random starts and twice the effort, moved 5 of 58 random cases' barriers by over 0.1 eV: one down by 0.4 eV (53%), and four up by 8 to 14%. Another learned potential led DFT to a barrier over 0.1 eV lower in 2 of 27 (by 4 to 5%), and to such a deeper minimum in 1 of 28 (by 7% of its binding). Cells about twice as large moved 10 barriers by 0.05 eV on average (1.5% of their mean, but 45% of the smallest), and their binding energies by up to 7%, though the cases that depend most on the k-mesh weren't among them. In 4 cases VASP, on the same structures, differed by up to 0.02 eV in the barrier (at most 8%) and up to 0.13 eV in the binding energy (29% of that one).", "definitions": "A minimum counts if the guest has pulled none of the sheet's atoms from its place and lies within 4.2 Å of the defect's axis, or else only where no other was found. A landing is the lowest such one that an atom dropped from that side relaxed into, which can lie within the sheet, or at which the proposed paths stopped at over 1.8 Å from the middle on that side, if the way from there has the same top. A barrier is the path's top over that landing, so it leaves out the energy to get away again afterwards. The binding energy is the free atom's and the empty sheet's, less that of the deepest minimum that counts, which needn't lie on the path. A height is over the sheet's middle plane, as that lies about the atom. The solid metal is bcc Nb.", "doubts": ["Some of these results are doubtful; see the notes after them."], "empty_sheet": {"cell": "Pt16Se30", "unstrained_lattice_constant_A": 3.684, "faces_are_alike": true, "widest_straight_channel_radius_to_the_nuclei_A": 2.01, "cell_moment_muB": {"r²SCAN+rVV10": 0.0, "HSE06+rVV10": 0.0, "rev-vdW-DF2": 0.0, "RPBE": 0.0, "r²SCAN+rVV10 in VASP": 0.0}, "highest_filled_and_lowest_empty_level_from_the_upper_vacuum_eV": {"r²SCAN+rVV10": [-5.62, -4.86], "HSE06+rVV10": [-5.77, -4.76]}, "about": "This is the lowest form that was found from starts near the plain cut. One whose atoms have hopped to other sites could be lower.", "largest_move_as_the_opening_relaxed_A": 0.13}, "free_atom_moment_muB": {"r²SCAN+rVV10": 5.0, "HSE06+rVV10": 5.0, "rev-vdW-DF2": 5.0, "RPBE": 5.0, "r²SCAN+rVV10 in VASP": 5.0}, "outcome": "A trap lies on the path, out of which the atom has to climb about 1.5 eV in r²SCAN+rVV10, more than the barrier from above. A negative barrier means that those single points put the top's structure under the landing's, so that they show no barrier at that structure.", "energies": {"barrier_from_above_eV": {"r²SCAN+rVV10": 0.07, "HSE06+rVV10": 0.13, "rev-vdW-DF2": -0.04, "RPBE": -0.04, "r²SCAN+rVV10 in VASP": 0.07}, "binding_energy_eV": {"r²SCAN+rVV10": 6.97, "HSE06+rVV10": 6.87, "rev-vdW-DF2": 7.26, "RPBE": 6.16, "r²SCAN+rVV10 in VASP": 6.94}, "top_over_the_free_atom_eV": {"r²SCAN+rVV10": -6.9, "HSE06+rVV10": -6.74, "rev-vdW-DF2": -7.29, "RPBE": -6.2, "r²SCAN+rVV10 in VASP": -6.87}, "deepest_minimum_over_the_solid_metal_eV": {"r²SCAN+rVV10": -0.21}, "top_over_the_solid_metal_eV": {"r²SCAN+rVV10": -0.14}}, "agreement": {"barrier_from_above": "The 4 functionals span 0.17 eV, and differ in sign.", "binding_energy": "The 4 functionals span 1.10 eV (16% of r²SCAN+rVV10's value), and agree on the sign.", "top_over_the_free_atom": "The 4 functionals span 1.09 eV (16% of r²SCAN+rVV10's value), and agree on the sign."}, "landing_from_above": {"height_A": 0.62, "nearest_neighbours_A": {"Pt": [2.4, 2.56, 2.77], "Se": [2.49, 2.62]}, "guest_hirshfeld_moment_muB": 0.03, "guest_bader_charge_e": 1.66, "sheet_bonds_opened": ["Pt–Se from 2.51 to 3.93 Å", "Pt–Se from 2.47 to 3.43 Å"], "sheet_bonds_made": ["Pt–Pt from 3.58 to 2.70 Å"], "largest_move_of_a_sheet_atom_A": 1.4, "cell_moment_muB": {"r²SCAN+rVV10": 1.0, "HSE06+rVV10": 1.0, "rev-vdW-DF2": 1.0, "RPBE": 1.0, "r²SCAN+rVV10 in VASP": 1.0}, "highest_filled_and_lowest_empty_level_from_the_upper_vacuum_eV": {"r²SCAN+rVV10": [-5.29, -4.83], "HSE06+rVV10": [-5.55, -4.71]}}, "top_of_the_path": {"height_A": 0.65, "nearest_neighbours_A": {"Pt": [2.36, 2.64, 2.79], "Se": [2.49, 2.62]}, "guest_hirshfeld_moment_muB": 0.01, "guest_bader_charge_e": 1.66, "sheet_bonds_opened": ["Pt–Se from 2.51 to 4.10 Å", "Pt–Se from 2.47 to 3.33 Å"], "sheet_bonds_made": ["Pt–Pt from 3.58 to 2.69 Å"], "largest_move_of_a_sheet_atom_A": 1.54, "cell_moment_muB": {"r²SCAN+rVV10": 1.0, "HSE06+rVV10": 1.0, "rev-vdW-DF2": 1.0, "RPBE": 1.0, "r²SCAN+rVV10 in VASP": 1.0}, "highest_filled_and_lowest_empty_level_from_the_upper_vacuum_eV": {"r²SCAN+rVV10": [-5.29, -5.06], "HSE06+rVV10": [-5.48, -4.98]}, "energy_of_bending_the_sheet_alone_eV": 3.42}, "lower_minimum_with_an_atom_of_the_sheet_out_of_its_place": {"under_the_deepest_that_counts_eV": 1.44, "height_A": -0.02, "from_the_axis_A": 2.35, "nearest_neighbours_A": {"Pt": [2.43], "Se": [2.43, 2.57, 2.58, 2.58]}, "sheet_bonds_opened": ["Pt–Se from 2.51 to 4.89 Å", "Pt–Se from 2.51 to 3.76 Å", "Pt–Se from 2.47 to 3.29 Å", "Pt–Se from 2.47 to 3.37 Å"], "sheet_bonds_made": ["Pt–Pt from 3.42 to 2.59 Å", "Pt–Pt from 3.58 to 2.60 Å"]}, "path": {"about": "From above to below, in r²SCAN+rVV10, without the finer mesh. Energies count from the landing from above, and the images' include the smearing's entropy.", "steps": [{"minimum_eV": 0.0, "height_A": 0.62, "nearest_neighbours_A": {"Pt": [2.4, 2.56, 2.77], "Se": [2.49, 2.62]}}, {"hop": "climbed", "top_eV": 0.05, "images_height_A": [0.62, 0.65, 0.48, 0.12, -0.02], "images_eV": [0.0, 0.05, -0.67, -1.26, -1.44], "images_cell_moment_muB": [1.0, 1.0, 1.0, 1.0, 1.0]}, {"minimum_eV": -1.44, "height_A": -0.02, "nearest_neighbours_A": {"Pt": [2.43], "Se": [2.43, 2.57, 2.58, 2.58]}}, {"hop": "climbed", "top_eV": -0.83, "images_height_A": [-0.02, 0.16, 0.22, 0.22, 0.26, 0.23, 0.11, 0.03, 0.02], "images_eV": [-1.44, -1.25, -0.99, -1.19, -1.26, -1.1, -0.83, -1.26, -1.44], "images_cell_moment_muB": [1.0, 1.0, 1.0, 1.0, 1.0, 1.0, 1.0, 1.0, 1.0], "its_dips_relaxed": [{"minimum_eV": -1.27, "height_A": 0.26, "nearest_neighbours_A": {"Pt": [2.35, 3.06, 3.08], "Se": [2.45, 2.45, 2.48]}}]}, {"minimum_eV": -1.44, "height_A": 0.02, "nearest_neighbours_A": {"Pt": [2.43], "Se": [2.43, 2.57, 2.58, 2.58]}}, {"hop": "a copy of another by symmetry", "top_eV": 0.05, "images_height_A": [0.02, -0.12, -0.48, -0.65, -0.62], "images_eV": [-1.44, -1.26, -0.67, 0.05, 0.0], "images_cell_moment_muB": [1.0, 1.0, 1.0, 1.0, 1.0]}, {"minimum_eV": 0.0, "height_A": -0.62, "nearest_neighbours_A": {"Pt": [2.4, 2.56, 2.77], "Se": [2.49, 2.62]}}], "crosses_this_far_from_the_axis_A": 2.3, "higher_paths_tops_eV": [0.73, 0.77, 0.77]}, "structures": {"about": "Cartesian positions in Å, from r²SCAN+rVV10, of the guest and of 24 of the sheet's atoms about its way.", "cell": [[14.737, 0.0, 0.0], [-7.368, 12.763, 0.0], [0.0, 0.0, 17.0]], "empty": ["Pt -0.85 1.48 0.00", "Se -0.89 3.64 1.27", "Se -2.71 2.59 -1.27", "Pt 2.74 -4.75 0.00", "Pt 0.85 -1.48 0.00", "Se 2.71 -2.59 1.27", "Se 0.89 -3.64 -1.27", "Pt 2.72 1.57 -0.09", "Se 4.52 0.53 1.29", "Se 2.66 -0.51 -1.37", "Pt 0.90 4.73 -0.05", "Se 2.72 3.66 1.29", "Se 0.89 2.56 -1.37", "Pt 4.55 -1.58 -0.05", "Se 4.58 -3.72 -1.37", "Se 4.64 2.68 -1.32", "Pt -4.55 1.58 0.05", "Se -2.66 0.51 1.37", "Se -4.52 -0.53 -1.29", "Pt -0.90 -4.73 0.05", "Se 0.93 -5.83 1.37", "Pt -2.72 -1.57 0.09", "Se -0.89 -2.56 1.37", "Se -2.72 -3.66 -1.29"], "landing_from_above": ["Nb 1.43 -0.43 0.45", "Pt -0.76 1.22 0.07", "Se -0.89 3.52 1.25", "Se -2.82 2.69 -1.37", "Pt 2.72 -4.67 0.07", "Pt -0.28 -1.51 -0.83", "Se 2.77 -2.44 1.47", "Se 0.82 -3.71 -1.41", "Pt 2.88 1.60 -0.15", "Se 4.65 0.58 1.31", "Se 2.91 -0.46 -1.55", "Pt 0.92 4.67 -0.03", "Se 2.79 3.62 1.26", "Se 0.89 2.46 -1.32", "Pt 4.63 -1.54 -0.01", "Se 4.58 -3.69 -1.28", "Se 4.88 2.82 -1.46", "Pt -4.53 1.59 0.07", "Se -2.69 0.50 1.41", "Se -4.52 -0.54 -1.25", "Pt -0.92 -4.77 0.08", "Se 0.92 -5.80 1.39", "Pt -2.79 -1.61 0.16", "Se -0.91 -2.62 1.42", "Se -2.76 -3.69 -1.26"], "top_of_the_path": ["Nb 1.32 -0.55 0.48", "Pt -0.77 1.25 0.04", "Se -0.90 3.53 1.24", "Se -2.82 2.69 -1.37", "Pt 2.72 -4.68 0.04", "Pt -0.31 -1.40 -1.00", "Se 2.77 -2.49 1.48", "Se 0.80 -3.71 -1.44", "Pt 2.82 1.55 -0.07", "Se 4.64 0.56 1.34", "Se 2.86 -0.50 -1.48", "Pt 0.92 4.68 -0.03", "Se 2.76 3.61 1.29", "Se 0.91 2.47 -1.32", "Pt 4.63 -1.56 0.02", "Se 4.59 -3.69 -1.29", "Se 4.83 2.79 -1.40", "Pt -4.53 1.59 0.06", "Se -2.68 0.50 1.39", "Se -4.51 -0.54 -1.25", "Pt -0.90 -4.75 0.08", "Se 0.94 -5.80 1.38", "Pt -2.74 -1.60 0.14", "Se -0.85 -2.58 1.42", "Se -2.73 -3.69 -1.26"]}, "notes_on_the_results": {"doubts": ["The finer k-mesh moved r²SCAN+rVV10's binding energy from 6.69 to 6.97 eV, so it probably depends on the cell's size too."]}, "run_times": ["relaxation with r²SCAN+rVV10 in our DFT code (3 atoms): 9 s on 8 vCPUs (AMD EPYC).", "starting structures, relaxed by the learned potential PET-MAD-S 1.6 (46 atoms): 24 s on 4 vCPUs (AMD EPYC).", "r²SCAN+rVV10 relaxations in our DFT code, with searches for lower electronic states, 30 runs (46 to 47 atoms): 107 to 1,244 s each on 16 vCPUs (AMD EPYC, Intel Xeon).", "a search for resting places and paths, by the learned potential PET-MAD-S 1.6 (47 atoms): 1,252 s on 8 vCPUs (AMD EPYC).", "r²SCAN+rVV10 climbing elastic band in our DFT code, with a search for lower electronic states at its top, 12 runs (47 atoms): 860 to 3,849 s each on 16 vCPUs (AMD EPYC, AMD EPYC 9755, Intel Xeon).", "single points in our DFT code, with searches for lower electronic states, by r²SCAN+rVV10, rev-vdW-DF2, RPBE, 6 runs (1 to 47 atoms): 139 to 1,661 s each on 16 vCPUs (AMD EPYC, AMD EPYC 9755, Intel Xeon, Intel Xeon 6975P-C).", "HSE06+rVV10 single point in our DFT code, started from r²SCAN+rVV10's, with searches for lower electronic states, 2 runs (47 atoms): 30 to 37 s each on one H100.", "single points in our DFT code, with searches for lower electronic states, by r²SCAN+rVV10 (46 atoms): 667 s on 16 vCPUs (Intel Xeon).", "HSE06+rVV10 single point in our DFT code, started from r²SCAN+rVV10's, with searches for lower electronic states, 2 runs (1 to 46 atoms): 36 to 48 s each on one H200.", "r²SCAN+rVV10 relaxation of the solid metal in our DFT code (1 atoms): 19 s on 8 vCPUs (Intel Xeon)."]}